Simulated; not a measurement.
{"formula": "UCm2N4", "space_group": "Pbam", "property": "relaxed structure and formation energy", "method": {"name": "r²SCAN", "program": "dft", "known_error": "On compounds of Pa to Cm in our tests, with or without rVV10, it missed over 50 measured formation enthalpies by 0.07 to 0.08 eV per atom and 147 volumes by 2.2% on average."}, "notes": ["DFT took every step of the relaxation. No distortion of lower symmetry was looked for, except any that an order of spins or orbitals brings, so the crystal may be unstable against one.", "The values with spin–orbit coupling rest on a further run, with no atom moved and the spins started along c. All the others leave it out. With Pa to Cm we haven't tested the coupling's effect on the formation energy against measurement, and it can differ much between functionals and between programs.", "The hull is built from a list of measured and predicted phases of these elements, in the same method. Most of those were relaxed by a learned potential and then loosely by DFT, which in a few left the potential's cell as it was.", "In our tests the cohesive energies of Th to Cm missed by up to 1 eV per atom.", "The density takes Cm's mass number as 247.", "A label such as N1 counts that element's sites, in the structure's order.", "Our list of phases has no other structure of this formula, so none was compared.", "Nearly all the compounds of Cm from which the hull is built are copies of like elements' compounds, so a missing competing phase is likelier than usual.", "In our tests against measurement, r²SCAN bound U₂N₃ too strongly, by 0.12 to 0.15 eV per atom, though it had UN's formation energy right.", "Its gap is called direct or indirect in the zone of the magnetic cell, which is twice as large as the crystal's primitive cell and folds its bands.", "The gap in r²SCAN is typically 20 to 30% too narrow, by our tests.", "With spin–orbit coupling a gap in r²SCAN is usually too narrow, so it needn't be nearer the real one than the gap without.", "r²SCAN can choose the wrong magnetic order, or give one to a crystal that really has none."], "caution": "Some of these results are doubtful; see the notes after them.", "structure": {"cell": {"a": 5.889, "b": 9.944, "c": 3.57}, "sites": [["U", "2a", 0, 0, 0], ["Cm", "4h", 0.0608, 0.3231, 0.5], ["N", "4g", 0.1409, 0.8094, 0], ["N", "4h", 0.2288, 0.0427, 0.5]], "relaxed_in": "r²SCAN", "before_relaxation": {"source": "a guess, made by putting other elements into another crystal's structure, with its cell estimated from like compounds, by learned potentials and a fit to DFT's volumes", "space_group": "Pbam", "cell": {"a": 5.938, "b": 9.925, "c": 3.582}, "sites": [["U", "2a", 0, 0, 0], ["Cm", "4h", 0.0638, 0.3228, 0.5], ["N", "4g", 0.1413, 0.8092, 0], ["N", "4h", 0.2261, 0.0436, 0.5]]}}, "values": {"formation_energy_eV_per_atom": -1.658, "energy_above_hull_meV_per_atom": 0, "cohesive_energy_eV_per_atom": 6.25, "band_gap_eV": 1.29, "gap_is_direct": false, "least_direct_gap_eV": 1.52, "density_g_per_cm3": 12.52, "volume_Å3_per_atom": 14.93, "magnetic_order": "antiferromagnetic", "kind_of_order_is_decided_in_this_method": true, "net_moment_μB_per_formula_unit": 0.0, "formation_energy_with_spin_orbit_eV_per_atom": -1.683, "band_gap_with_spin_orbit_eV": 1.06, "dimensions_of_bonding": 3, "is_polar": false, "nearest_neighbours_Å": {"U–N": 2.07, "Cm–N": 2.37}, "neighbours": {"U": "6 N (2 at 2.07 and 4 at 2.28 Å) and 2 U at 3.57 Å [UN₆ octahedron, uneven bonds, angles 77 to 103°]", "Cm": "7 N (6 at 2.37 to 2.52 and 1 at 2.96 Å)", "N1": "1 U at 2.07 Å and 4 Cm (2 at 2.51 and 2 at 2.52 Å)", "N2": "2 U at 2.28 Å and 3 Cm (1 at 2.37, 1 at 2.51 and 1 at 2.96 Å)"}, "shortest_distances_of_other_pairs_Å": {"Cm–Cm": 3.28, "U–Cm": 3.6}, "lowest_mixture_of_other_formulas": [{"formula": "CmN", "space_group": "Fm-3m", "share_of_atoms": 0.571, "formation_energy_eV_per_atom": -1.573, "structure_is_by_analogy": true}, {"formula": "UN2", "space_group": "Fm-3m", "share_of_atoms": 0.429, "formation_energy_eV_per_atom": -1.558, "structure_is_from": "the Materials Project"}], "energy_above_that_mixture_meV_per_atom": -91}, "notes_on_the_results": {"notes": ["Through its 6 N, U shares edges with 2 U and 8 Cm, and corners with 4 Cm. Through its 7 N, Cm shares faces with 2 Cm, edges with 4 U and 3 Cm, and corners with 2 U and 6 Cm.", "The formation energy is relative to α-U, antiferromagnetic distorted double hcp Cm and N₂ molecules.", "The relaxed crystal is itself among the listed phases, one built by analogy with a form of Sm₂UN₄.", "Uranium and curium have no stable isotopes, so this crystal is radioactive.", "Its band edges weren't searched for again with spin–orbit coupling, so its gap with that may be too wide."]}, "run_times": {"relaxation_and_ground_state": ["r²SCAN single point, 5 runs (14 atoms, spin-polarised): from 64 s (48 k-points) to 2.5 min (120 k-points, light settings) on 4 vCPUs (Intel Xeon), summing to 8.6 min.", "r²SCAN single point, 13 runs (spin-polarised): from 18 s (28 atoms, 60 k-points, light settings) to 79 s (14 atoms, 180 k-points) on 16 vCPUs, summing to 8.5 min.", "r²SCAN relaxation, 2 runs (spin-polarised): 61 s (14 atoms, 120 k-points, 8 steps) and 2.6 min (28 atoms, 90 k-points, 6 steps) on 16 vCPUs.", "r²SCAN single point with band energies, 3 runs (28 atoms, spin-polarised): from 29 s (18 k-points, bands at 13 k-points) to 90 s (90 k-points, bands at 58 k-points) on 16 vCPUs (Intel Xeon), summing to 3.0 min.", "r²SCAN+SOC single point with band energies (28 atoms, 18 k-points, bands at 13 k-points): 6.8 min on 16 vCPUs (Intel Xeon).", "Together these used 6.4 vCPU-hours."]}}